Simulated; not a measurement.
{"formula": "AgNbO3", "space_group": "Pbcm", "property": "each d shell's own U and V, and the gap and moments with them", "method": {"name": "linear response for U and V, starting from the crystal as relaxed in r²SCAN", "program": "dft", "settings": {"element": "Nb"}, "run_in": "PBEsol+U+V", "as_run": ["The DFT code calculated U and V by linear response in PBEsol, without spin and with no atom moved, and repeated that until they were self-consistent."], "by_quantity": ["band gap: PBEsol with its own U and V"], "in_general": "U, the repulsion within a d shell, and V, that with the ligands' p shells, come from their occupations' response to shifted levels, self-consistently in PBEsol, on the ground state's structure and magnetic order. A U belongs to its functional and orbitals, here the 2+ ions'. Gaps missed measured ones by 0.7 eV on average. A 3d oxide's valence top can be falsely O p, as in LiCoO₂. The DFT code calculates the states, their responses and each U and V. Our own scripts take means, gaps and orbitals' shares from its outputs, and the middle of any V that it gives only as a range.", "caveats": ["U and V are calculated, but the orbitals on which they act were chosen here partly for giving gaps nearer to some measured ones, perhaps including this crystal's."]}, "notes": ["The DFT code calculated U and V by linear response in PBEsol, without spin and with no atom moved, and repeated that until they were self-consistent."], "structure": {"cell": {"a": 5.575, "b": 5.639, "c": 15.579}, "sites": [["Ag", "4c", 0.2414, 0.25, 0], ["Ag", "4d", 0.2377, 0.2201, 0.25], ["Nb", "8e", 0.2565, 0.7182, 0.125], ["O", "4c", 0.8088, 0.25, 0], ["O", "4d", 0.3052, 0.7714, 0.25], ["O", "8e", 0.0415, 0.034, 0.6398], ["O", "8e", 0.461, 0.0413, 0.1102]], "relaxed_in": "r²SCAN", "starting_structure": "a measured one from the Crystallography Open Database"}, "values": {"mean_U_by_linear_response_in_eV": 4.25, "mean_V_to_the_ligands_by_linear_response_in_eV": 1.13, "band_gap_by_PBEsol+U+V_in_eV": 2.23, "largest_moment_of_an_atom_by_PBEsol+U+V_in_μB": 0, "d_share_of_the_valence-band_top_by_PBEsol+U+V_in_%": 56}, "notes_on_the_results": {"notes": ["U: Nb 4.25 eV. V: Nb–O 1.22 eV at 1.87 Å and 1.00 eV at 2.18 Å, with 1.01 to 1.17 eV at lengths between.", "The d shell is full on Ag1 and Ag2, which get no U, since a full shell barely responds.", "Raising the d levels of one Nb atom drives electrons out of its shell at 0.397 per eV with the potential held, and at 0.163 once the other electrons have responded. U is roughly the difference of those two rates' reciprocals.", "Occupations of the natural d orbitals, out of 1: Nb, 2.78 electrons, 0.33 × 2, 0.24 × 3 of each spin.", "Band gap: U and V give 2.23 eV, the same U alone gives 2.16 eV, and plain PBEsol gives 1.72 eV.", "Within 0.3 eV of the k-mesh's band edges, the valence band is 54% Ag d and 43% O p, and the conduction band 61% Nb d, 7% O p and 31% other orbitals. Here d is counted on the 2+ ions' orbitals, and the other orbitals are all the rest, such as s bands and the other cations' empty shells."]}, "run_times": {"this_calculation": ["PBEsol+U+V self-consistent Hubbard parameters by DFPT with ground states and bands (40 atoms, 4 k-points, 4-point q-mesh): 11 min on 60 vCPUs (AMD EPYC)."]}}